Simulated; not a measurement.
{"formula": "Sm2As4O9", "space_group": "P-1", "property": "refractive index and optical absorption", "method": {"name": "r²SCAN by independent particles, moved to HSE06's gap, without excitons, local fields, phonons or spin–orbit coupling", "program": "our DFT code"}, "notes": ["The 4f electrons of Sm are held in the core, so every transition from or to them is missing, and the real crystal can absorb light below these onsets.", "The remaining notes are on the crystal's structure and ground state.", "Sm is calculated as trivalent, with its 4f electrons held in the core, so their moment and levels are left out. Its PAW file is pslibrary's, regenerated with an added f projector that was set by agreement with VASP.", "Sm's empty 4f level may really lie below the conduction band, and narrow the gap.", "The gap in r²SCAN is usually too narrow, unless a real 4f level lies inside it."], "structure": {"cell": {"a": 6.825, "b": 7.588, "c": 9.661, "alpha": 96.01, "beta": 104.06, "gamma": 104.44}, "sites": [["Sm", "2i", 0.2212, 0.0319, 0.4072], ["Sm", "2i", 0.2512, 0.5581, 0.3813], ["As", "2i", 0.1805, 0.2745, 0.0672], ["As", "2i", 0.2484, 0.4197, 0.7119], ["As", "2i", 0.3074, 0.8502, 0.705], ["As", "2i", 0.3188, 0.7408, 0.0837], ["O", "2i", 0.0032, 0.7258, 0.3306], ["O", "2i", 0.1007, 0.8215, 0.9967], ["O", "2i", 0.1278, 0.9601, 0.6261], ["O", "2i", 0.1335, 0.6036, 0.6426], ["O", "2i", 0.1782, 0.5158, 0.1183], ["O", "2i", 0.2202, 0.2494, 0.2474], ["O", "2i", 0.3433, 0.3704, 0.5604], ["O", "2i", 0.367, 0.8384, 0.2625], ["O", "2i", 0.4094, 0.8323, 0.5522]], "relaxed_in": "r²SCAN", "starting_structure": "a calculated one from the Materials Project"}, "values": {"refractive_index_at_long_wavelengths": 1.94, "electronic_permittivity": 3.77, "refractive_index_at_589_nm": 1.98, "refractive_index_at_589_nm_by_polarisation": {"at 24° from c": 1.94, "at 35° from a": 1.99, "at 16° from b": 2.01}, "birefringence_at_long_wavelengths": 0.064, "birefringence_at_589_nm": 0.07, "abbe_number": 31, "onset_of_direct_absorption_at_1_per_μm_eV": 4.61, "onset_above_band_gap_eV": 0.14, "onset_of_direct_absorption_at_10_per_μm_eV": 5.14, "direct_absorption_at_589_nm_per_μm": 0, "efficiency_of_an_ideal_solar_cell_0.5_μm_thick_by_direct_absorption_percent": 0.0}, "ground_state": {"method": "r²SCAN", "program": "our DFT code", "energy_above_hull_meV_per_atom": 2, "magnetic_order_without_4f_moments": "none"}, "notes_on_the_results": {"notes": ["Every transition is moved up by 0.80 eV, which makes the least direct gap 4.57 eV, as in HSE06. The band gap in HSE06 is 4.47 eV, and without phonons nothing is absorbed between the two.", "The transition across r²SCAN's least direct gap, at Γ, is weak: its Kane energy 2|p|²/m is 0.22 eV, as a mean over polarisations. The first transition at that point whose mean Kane energy is 1 eV or more lies 0.93 eV higher.", "Some polarisation reaches 1 per μm at 4.57 eV, and at 4.87 eV all of them do, a spread of 0.30 eV. The first polarisation lies at 36° from c and the last at 42° from b, 69° apart.", "Up to 12 eV, the mean ε₂, smoothed, has a peak of 4.5 at 10.3 eV.", "The onsets share the error of HSE06's gap. In our tests on crystals other than halides to which it gave 4 to 6 eV, HSE06 missed 14 measured band gaps by 0.4 eV on average, nearly always too narrow, and 28 edges of absorption by as much, either way."], "on_the_method": {"known_error": "We have no test with 4f electrons held in the core, and in our tests on 54 other crystals with direct gaps over 1.2 eV, it missed the refractive index measured below the gap by 3% on average."}}, "run_times": {"this_property": ["Our DFT code, HSE06 single point with band energies (30 atoms, 18 k-points, bands at 7 k-points): 7.8 min on 16 vCPUs (AMD EPYC).", "Our DFT code, r²SCAN single point with independent-particle optics, 2 runs (30 atoms, 48 k-points): 27 s (1 k-point for the optics, 74 empty bands) and 12 min (116 empty bands) on 16 vCPUs (AMD EPYC).", "Together these used 5.4 vCPU-hours."]}}